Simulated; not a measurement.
{"formula": "Er2Fe12P7", "space_group": "Pm", "property": "electric field gradients and quadrupole couplings", "method": {"name": "r²SCAN", "program": "our DFT code", "known_error": "In our tests on 74 crystals, none a known magnet or with a U, 83 quadrupole couplings lay typically 10% from the measured ones, but small ones can be far off, and in four salts with nearly degenerate d orbitals Fe's Mössbauer splittings were mostly 1.6 to 3 times too large."}, "notes": ["The gradients are for atoms at rest. Vzz is the tensor's principal value of largest size. A site's number counts its element's sites in the structure's order.", "The gradients are those of the magnetic state, whose order, uneven filling of the orbitals or slight distortion can give a site a gradient or an asymmetry that the structure's symmetry forbids. Where it makes a site's atoms differ, the largest is given.", "In our tests on five metals of lanthanides with 4f in the core, each relaxed in both codes, our DFT code's and VASP's gradients at atoms other than the lanthanide and Pt differed by up to a quarter, and small ones and their asymmetries by more.", "The remaining notes are on the crystal's structure and ground state.", "Er is calculated as trivalent, with its 4f electrons held in the core, so their moment and levels are left out. Its PAW file is pslibrary's, regenerated with an added f projector that was set by agreement with VASP.", "r²SCAN puts the magnetic metals Cr, Fe and Co too low in energy beside many of their compounds, so one that has been made can seem unstable, most of all where that element is among its competing phases.", "r²SCAN can give a metal moments that are too large, or that the real one lacks, and can choose the wrong order."], "caution": "Some of these results are doubtful; see the notes after them.", "values": {"sites": {"Er1": {"Vzz_1e21_V_per_m2": null}, "Er2": {"Vzz_1e21_V_per_m2": null}, "Fe1": {"Vzz_1e21_V_per_m2": -2.79, "asymmetry": 0.75, "Vzz_axis": "at 64° to its shortest bond (to P)"}, "Fe2": {"Vzz_1e21_V_per_m2": -1.7, "asymmetry": 0.16, "Vzz_axis": "at 15° to its shortest bond (to P)"}, "Fe3": {"Vzz_1e21_V_per_m2": -1.37, "asymmetry": 0.34, "Vzz_axis": "at 29° to its shortest bond (to P)"}, "Fe4": {"Vzz_1e21_V_per_m2": -2.16, "asymmetry": 0.91, "Vzz_axis": "at 39° to its shortest bond (to P)"}, "Fe5": {"Vzz_1e21_V_per_m2": -0.48, "asymmetry": 0.29, "Vzz_axis": "towards a neighbouring P"}, "Fe6": {"Vzz_1e21_V_per_m2": -1.2, "asymmetry": 0.68, "Vzz_axis": "at 18° to its shortest bond (to P)"}, "Fe7": {"Vzz_1e21_V_per_m2": 2.74, "asymmetry": 0.89, "Vzz_axis": "along b"}, "Fe8": {"Vzz_1e21_V_per_m2": 1.54, "asymmetry": 0.57, "Vzz_axis": "along b"}, "Fe9": {"Vzz_1e21_V_per_m2": -1.12, "asymmetry": 0.81, "Vzz_axis": "towards a neighbouring P"}, "Fe10": {"Vzz_1e21_V_per_m2": -4.77, "asymmetry": 0.3, "Vzz_axis": "towards a neighbouring P"}, "Fe11": {"Vzz_1e21_V_per_m2": 2.74, "asymmetry": 0.45, "Vzz_axis": "along b"}, "Fe12": {"Vzz_1e21_V_per_m2": -3.82, "asymmetry": 0.37, "Vzz_axis": "along c (towards a neighbouring P)"}, "P1": {"Vzz_1e21_V_per_m2": 1.47, "asymmetry": 0.92}, "P2": {"Vzz_1e21_V_per_m2": -1.26, "asymmetry": 0.9}, "P3": {"Vzz_1e21_V_per_m2": -3.39, "asymmetry": 0.56}, "P4": {"Vzz_1e21_V_per_m2": 3.18, "asymmetry": 0.39}, "P5": {"Vzz_1e21_V_per_m2": 1.41, "asymmetry": 0.89}, "P6": {"Vzz_1e21_V_per_m2": 0.83, "asymmetry": 0.25}, "P7": {"Vzz_1e21_V_per_m2": -0.59, "asymmetry": 0.73}}}, "structure": {"cell": {"a": 9.219, "b": 3.572, "c": 9.259, "beta": 119.3}, "sites": [["Er", "1a", 0, 0, 0], ["Er", "1b", 0.3323, 0.5, 0.6714], ["Fe", "1a", 0.0896, 0, 0.3844], ["Fe", "1a", 0.2938, 0, 0.9075], ["Fe", "1a", 0.3874, 0, 0.215], ["Fe", "1a", 0.6178, 0, 0.7128], ["Fe", "1a", 0.7784, 0, 0.1751], ["Fe", "1a", 0.8217, 0, 0.6101], ["Fe", "1b", 0.0491, 0.5, 0.7663], ["Fe", "1b", 0.2304, 0.5, 0.2852], ["Fe", "1b", 0.5488, 0.5, 0.129], ["Fe", "1b", 0.5774, 0.5, 0.4697], ["Fe", "1b", 0.7075, 0.5, 0.9431], ["Fe", "1b", 0.8972, 0.5, 0.4327], ["P", "1a", 0.0849, 0, 0.6351], ["P", "1a", 0.3749, 0, 0.459], ["P", "1a", 0.5444, 0, 0.9284], ["P", "1a", 0.6687, 0, 0.3379], ["P", "1b", 0.2517, 0.5, 0.0341], ["P", "1b", 0.7955, 0.5, 0.752], ["P", "1b", 0.9414, 0.5, 0.2016]], "relaxed_in": "r²SCAN", "starting_structure": "a calculated one from the Materials Project"}, "ground_state": {"method": "r²SCAN", "program": "our DFT code", "energy_above_hull_meV_per_atom": 27, "magnetic_order_without_4f_moments": "ferrimagnetic", "kind_of_order_is_decided_in_this_method": false}, "notes_on_the_results": {"notes": ["In 10²¹ V/m², Vzz comes out as +0.71 (asymmetry 0.29) at Er1 and +1.95 (asymmetry 0.90) at Er2. That isn't given as a value, since the 4f electrons are frozen as a round shell, which leaves out their own gradient.", "By Löwdin's projections, Fe1's d orbitals hold 6.85 electrons, and dxy + dx²−y² − (dxz + dyz)/2 − dz² is −0.08, with z along the axis of Vzz; Fe10's d orbitals hold 6.73 electrons, and dxy + dx²−y² − (dxz + dyz)/2 − dz² is −0.15, with z along the axis of Vzz; Fe12's d orbitals hold 6.75 electrons, and dxy + dx²−y² − (dxz + dyz)/2 − dz² is −0.08, with z along the axis of Vzz. These counts move charge from anions to cations, so they compare only between sites with like neighbours, and to about 0.03 electron. A positive imbalance makes Vzz more positive, but uneven p orbitals, which aren't counted, often outweigh it.", "At P1, P2, P3, P4, P5, P6 and P7, a coarser mesh of k-points may change the gradient by up to a quarter, or by 0.04 × 10²¹ V/m² where it is small.", "Where the asymmetry is near 1, Vzz's sign and axis say little.", "The remaining notes are on the crystal's structure and ground state.", "The crystal's relaxation began in space group P-6 with 21 atoms in the primitive cell, and didn't keep that symmetry.", "The magnetic order is undecided, since the runs disagree on how the lowest states rank.", "A non-collinear magnetic order, of which none was calculated, is likely to be lower."]}, "run_times": {"this_property": ["Our DFT code, r²SCAN single point with electric field gradients, 2 runs (21 atoms, spin-polarised): 4.6 min (336 k-points) and 8.2 min (704 k-points) on 16 vCPUs (AMD EPYC).", "Our DFT code, r²SCAN single point (21 atoms, 504 k-points, spin-polarised): 7.6 min on 16 vCPUs (AMD EPYC).", "Together these used 5.4 vCPU-hours."]}}